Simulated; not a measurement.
{"formula": "YAsO3", "space_group": "R3m", "property": "elastic stiffness", "method": {"name": "r²SCAN, from the stresses under strains of about 1% with the atoms relaxed, at 0 K", "program": "dft", "known_error": "In our tests of r²SCAN on semiconductors and insulators without moments, the bulk modulus was typically 6% from the measured one (167 crystals), and the shear modulus 4%, mostly too high (57)."}, "notes": ["The constants are the independent ones, in Voigt's notation, with x along a and y in the plane of a and b.", "The first three moduli are a polycrystal's, as Hill's means of Reuss's and Voigt's bounds, and they give the sound speeds and the Debye temperature. The hydrostatic bulk modulus is a single crystal's, in the limit of zero pressure. The minimum conductivity is Cahill's estimate of what vibrations alone would carry in the same solid fully disordered, at high temperature, and isn't the crystal's.", "An elastically stable crystal can still have unstable vibrations.", "The remaining notes are on the crystal's structure and ground state.", "The gap in r²SCAN is typically 20 to 30% too narrow, by our tests."], "caution": "Some of these results are doubtful; see the notes after them.", "structure": {"cell": {"a": 6.092, "c": 8.114}, "sites": [["Y", "3a", 0, 0, 0], ["As", "3a", 0, 0, 0.3554], ["O", "9b", 0.1922, 0.8078, 0.8983]], "relaxed_in": "r²SCAN", "starting_structure": "a calculated one from the Alexandria database"}, "values": {"bulk_modulus_GPa": 74.3, "shear_modulus_GPa": 21.8, "young_modulus_GPa": 59.5, "poisson_ratio": 0.37, "elastically_stable": true, "elastic_constants_GPa": {"C11": 152, "C12": 101, "C13": 52.9, "C33": 63.0, "C44": 19.8, "C14": 8.0}, "density_g_per_cm3": 4.05, "hydrostatic_bulk_modulus_GPa": 61.8, "bulk_modulus_bounds_GPa": [61.8, 86.8], "shear_modulus_bounds_GPa": [19.7, 23.8], "universal_anisotropy_index": 1.5, "bulk_over_shear_modulus": 3.42, "young_moduli_along_x_y_z_GPa": [70.8, 70.8, 40.9], "linear_compressibilities_along_x_y_z_per_TPa": [0.97, 0.97, 14.2], "longitudinal_sound_speed_km_per_s": 5.05, "transverse_sound_speed_km_per_s": 2.32, "mean_sound_speed_km_per_s": 2.61, "debye_temperature_K": 300, "minimum_lattice_thermal_conductivity_W_per_m_K": 0.8}, "ground_state": {"method": "r²SCAN", "program": "dft", "energy_above_hull_meV_per_atom": 77, "magnetic_order": "none"}, "notes_on_the_results": {"notes": ["The crystal is so anisotropic that its polycrystal's bulk modulus, and what follows from that, is only a rough guide."]}, "run_times": {"this_property": ["r²SCAN relaxation in a fixed cell for the elastic constants, 4 runs (5 atoms, 256 k-points): from 21 s (4 steps) to 26 s (5 steps) on 4 vCPUs (AMD EPYC), summing to 91 s."]}}